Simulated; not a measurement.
{"formula": "Pd2Ag5Au5", "space_group": "C2/m", "property": "orbital make-up of the electronic states", "method": {"name": "r²SCAN, with Löwdin's projections of the states", "program": "our DFT code", "known_error": "In our tests on 61 crystals, our DFT code and VASP agreed within 0.05 eV on a centre and 1 point on a share nine times in ten, but another choice of orbitals often changes a share by 10 to 60% of itself, and typically moves a centre by 0.1 eV, or by 0.3 for an early metal's d and 0.7 for a metal's p."}, "notes": ["Our DFT code projects the states on free atoms' orbitals, made orthogonal by Löwdin's method, and our own script averages over energy, so counts and shares are approximate.", "A shell's centre is the mean energy of the middle 80% of its filled states, over all its element's atoms, and its marks are the means around their 10% and 90% points. Its count includes its share of the bonds, so a formally empty shell has one too.", "Energies are from the Fermi level, and states are counted down to −12 eV. A shell may have gaps between its marks, so its centre is a mean and needn't be a level. Weight in a distant band can pull a mark far out, and the centre too.", "Densities of states are of both spins, and are converged to about 5%, except beside narrow peaks and in dips. Those at the Fermi level are averaged over about 0.1 eV, so beside a steep edge they take in its tail.", "These states are calculated without spin–orbit coupling, which would split Au 5d."], "caution": "Some of these results are doubtful; see the notes after them.", "values": {"filled_shells": {"Pd 4d": {"electrons_per_atom": 9.5, "centre_eV": -2.11, "lower_mark_eV": -4.7, "upper_mark_eV": -1.0}, "Ag 4d": {"electrons_per_atom": 9.9, "centre_eV": -4.52, "lower_mark_eV": -6.1, "upper_mark_eV": -2.8}, "Au 5d": {"electrons_per_atom": 9.8, "centre_eV": -4.23, "lower_mark_eV": -6.0, "upper_mark_eV": -2.3}}, "states_at_the_fermi_level_per_eV_per_atom": 0.25, "mean_states_per_eV_per_atom_in_ranges_from_the_fermi_level": {"−1.5 to 0 eV": 0.68, "−0.3 to 0 eV": 0.25, "0 to 0.3 eV": 0.26, "0 to 1.5 eV": 0.26}, "shares_at_the_fermi_level_percent": {"Pd 4d": 17, "Au 5d": 11, "Ag 4d": 8, "the rest": 64}, "states_at_the_fermi_level_per_eV_per_atom_of_its_element": {"Pd 4d": 0.26, "Ag 4d": 0.047, "Au 5d": 0.068}}, "structure": {"cell": {"a": 12.246, "b": 4.1, "c": 9.056, "beta": 116.75}, "sites": [["Pd", "4i", 0.1671, 0, 0.4993], ["Ag", "2a", 0, 0, 0], ["Ag", "4i", 0.0821, 0, 0.7462], ["Ag", "4i", 0.2512, 0, 0.2553], ["Au", "2d", 0, 0.5, 0.5], ["Au", "4i", 0.3335, 0, 0.9998], ["Au", "4i", 0.4132, 0, 0.7432]], "relaxed_in": "r²SCAN", "starting_structure": "a calculated one from the Alexandria database"}, "ground_state": {"method": "r²SCAN", "program": "our DFT code", "energy_above_hull_meV_per_atom": 4, "magnetic_order": "none"}, "notes_on_the_results": {"notes": ["Within 1.5 eV of the Fermi level the density of states, per eV and atom and averaged over about 0.1 eV, is highest (1.59) at −1.25 eV. Within 1.5 eV of the Fermi level it is lowest (0.25) at +0.50 eV.", "The rest of the states lies in shells that aren't named, such as most elements' outer s, or in no orbital, as between the atoms. At the Fermi level it is so large that the named shells are a poor description. Most metals' empty p shells aren't projected on, so their neighbours' counts and shares take in part of that weight."]}, "run_times": {"this_property": ["Our DFT code, r²SCAN single point with density of states (12 atoms, 10×10×10 k-mesh, 18×18×18 k-mesh for the density of states): 13 min on 16 vCPUs (Intel Xeon)."]}}